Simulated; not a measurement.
{"formula": "ZrCoNi", "space_group": "Imma", "property": "altermagnetism and spin splitting", "method": {"name": "r²SCAN", "program": "dft", "known_error": "Its classing of a given order agreed with a second analysis for all 137 antiferromagnets in our tests, so it is as sure as the calculated order and structure."}, "notes": ["The remaining notes are on the crystal's structure and ground state.", "r²SCAN puts the magnetic metals Cr, Fe and Co too low in energy beside many of their compounds, so one that has been made can seem unstable, most of all where that element is among its competing phases.", "r²SCAN can give a metal moments that are too large, or that the real one lacks, and can choose the wrong order."], "caution": "The crystal's structure or ground state is in some doubt; see the notes after the results.", "values": {"is_altermagnet": false, "largest_spin_moment_within_a_sphere_μB": 1.41}, "structure": {"cell": {"a": 4.911, "b": 4.805, "c": 7.03}, "sites": [["Zr", "4e", 0, 0.25, 0.6282], ["Co", "4a", 0, 0, 0], ["Ni", "4c", 0.25, 0.25, 0.25]], "relaxed_in": "r²SCAN", "starting_structure": "a calculated one from the Materials Project"}, "ground_state": {"method": "r²SCAN", "program": "dft", "energy_above_hull_meV_per_atom": 61, "magnetic_order": "antiferromagnetic"}, "notes_on_the_results": {"notes": ["In the calculated order, spins are parallel out to 2.40 Å, and opposed in half of the Co–Co pairs at 4.29 Å and in none at 4.80 Å. The real crystal's pattern can be another.", "It isn't an altermagnet, since a translation takes one spin's atoms to the other's, which makes the two spins' bands the same at every k-point. None of the orders that were searched is one.", "The remaining notes are on the crystal's structure and ground state.", "In its magnetic order, a distortion strains the crystal by up to 0.2% and shifts atoms by up to 0.02 Å, which is averaged out in the structure that is given."]}}